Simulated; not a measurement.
{"fragment": "AlH3(N(CH3)3)", "formula": "AlC3H12N", "covered_by": "acac*, 2 in the cell, or 1.1 a nm²", "abbreviations": {"acac": "acetylacetonate, C5H7O2"}, "face": "θ-CuAl₂(001)", "about": "Part of a network of reactions for the thermal atomic layer deposition of CuAl2 on itself. The slab was cut from the crystal at rev-vdW-DF2's lattice (a = 6.044, c = 4.870 Å), and is 7.1 Å thick, with its lowest 55% of atoms held and Al outermost. In rev-vdW-DF2 it had the lowest surface energy of 29 endings of 9 low-index faces that aren't polar, each in its smallest cell, at chemical potentials midway between those of the film's equilibria with its two neighbouring solids. In rev-vdW-DF2's tests of this slab with Cl, CO and an adatom, a finer k-mesh than the energies' moved an energy of adsorption by up to 0.07 eV (5.8%), a wider cell (where the site was the same) by 0.02 eV (1.8%), and more held layers by 0.10 eV (8.0%), where the percentages are of those energies' mean size. The film is taken to be this form of the crystal, though it may grow in another, or be amorphous.", "method": "Plane-wave PAW DFT in our DFT code. rev-vdW-DF2 made the structures and vibrations, from starts that learned potentials proposed, and r²SCAN+rVV10, optB88-vdW and RPBE are single points on those structures. optB88-vdW is close kin to rev-vdW-DF2, so their agreement shows little. RPBE has no dispersion, so it binds large fragments too weakly, to the slab and to each other. A star marks what is adsorbed. Energies are electronic, with no zero-point energy unless they say so. PET-MAD ran with D3 dispersion. The slab is Al80Cu30, with its lowest 60 atoms held, in a cell of 1.83 nm² by 27.5 Å, with a dipole correction. Its k-mesh is 2×2 shifted for structures and 3×3 for energies, which are extrapolated from a Gaussian smearing of 0.2 eV. Each energy had a search for lower electronic states. rev-vdW-DF2's also tested for a magnet, and the other methods have spin only where it found one. In a bond or a structure the slab's atoms are marked (s) and the layer's (l), and z is from the slab's highest atom under the layer alone. Atoms count as bonded within 1.22 times the sum of their covalent radii plus 0.1 Å, and hollows of different stacking aren't told apart. Wavenumbers are with the slab held still, so by the reduced mass the stretch of a bond to one of its atoms is too low, by up to about half where that atom is much the lighter. The layer is held still too, so the stretch of a heavy atom's bond to one of its light atoms can be several times too low. The layer's copies are spectators, and whatever the equation names is added to them. Every structure has that same count, which stay whole on the slab but are arranged anew, and its energy is taken against the layer alone, as its own search arranged it, which needn't be the lowest way. What is added can squeeze the spectators into the rest of a small cell, which can cost more than on a wide face at this coverage. Only a metal atom that is added, bare or in a complex, may bond to spectators, and not if one of its ligands is their like. Any other bond to one counts as another species, and so as another step. Whether such a layer would form, or last at a process's temperature, isn't tested here.", "the_layer_alone_in_rev-vdW-DF2": {"copies_by_their_bonds": {"C to 1 Al; O to 1 Al; O to 2 Al": 1, "C to 1 Al; O to 2 Al (×2)": 1}}, "known_errors": ["Against 9 binding energies of H, O and small molecules on Ru, Rh and Ir, derived from measurements, the mean absolute error was 0.33 eV (29% of the mean size) in rev-vdW-DF2, 0.49 (43%) in r²SCAN+rVV10, 0.33 (29%) in optB88-vdW and 0.29 (25%) in RPBE. In rev-vdW-DF2, all of them were too strong. RPBE's error is mostly that of NH₃ and two alkanes, which it binds too weakly or not at all. In rev-vdW-DF2, 7 differences between them of over 0.2 eV (0.61 on average) were 25% off, and 100% had the right sign. So rev-vdW-DF2 missed our pass mark (0.2 eV and 25%, with differences under 50% off and 85% right in sign). Trends between faces are barely tested. No measured case had a halogen, a precursor or a large ligand, or was on Mo or a compound.", "In all 26 whole reactions that were checked against tabulated enthalpies (of metal halides, carbonyls and RuO₄), all four methods put the way from the gaseous precursor to the film too far uphill, by a mean 1.6 to 1.9 eV a molecule (47% to 57% of the mean size). Their spread doesn't show this error, and how it's shared among the steps is unknown.", "That check is of clean faces. Among spectators only two values were checked, water's binding among O on Ru and CO's barrier to burning among O on Rh (with 0.44 of a layer, against the measured 0.5), and the mean absolute error was 0.18 eV (20% of the mean size) in rev-vdW-DF2, 0.33 (37%) in r²SCAN+rVV10, 0.18 (21%) in optB88-vdW and 0.27 (30%) in RPBE. These are too few for a pass.", "A lower arrangement may exist. A fragment that is no step's reactant has seldom had such a start.", "Of 161 random states and tops on covered faces, a search twice as long from another seed found one lower by over 0.1 eV for 29 (18%), by 1.12 eV at most, and only a higher one for 25. It found one for 1 of the 2 that had none.", "In 14 random cases with no spin in the narrower cells, VASP's r²SCAN+rVV10 gave the saddles' heights over their two ends within 0.008 eV of this program's on average (1.0% of their mean size), and 0.04 eV at worst."], "search": "The learned potential PET-MAD relaxed 56 starts, and then 48 changes to the lowest. The starts brought the free molecule down onto the layer or into a hole in it, or took its poses from the clean face, so a lower form may lie behind a barrier. Another learned potential relaxed the lowest again. DFT relaxed 5 of the proposed structures.", "reaction": "AlH3(N(CH3)3)(g) → AlH3(N(CH3)3)*", "its_energy_eV": {"covered": {"rev-vdW-DF2": -1.65, "r²SCAN+rVV10": -1.86, "optB88-vdW": -1.66, "RPBE": -0.78, "range": "1.08 eV, 73% of their mean size (0.21 eV without RPBE)", "signs": "agree"}, "clean": {"rev-vdW-DF2": -1.75, "r²SCAN+rVV10": -2.0, "optB88-vdW": -1.72, "RPBE": -1.04}}, "rise_from_the_clean_face_eV": {"rev-vdW-DF2": 0.1, "r²SCAN+rVV10": 0.14, "optB88-vdW": 0.06, "RPBE": 0.26, "range": "0.20 eV, 143% of their mean size (0.08 eV without RPBE)", "signs": "agree"}, "entrance": "PET-MAD pressed the molecule through the layer onto the slab and lifted it off in several ways, and DFT relaxed only the highest point of the lowest one or two, with the height of its centre held and springs that keep its bonds from stretching far, which can raise it. A point whose layer then moved by over 0.8 Å is passed over, so the easiest way in may be lower. It lay 3.6 Å from the slab, and at -0.41 eV against the free molecule in rev-vdW-DF2. So no clear barrier over the gas was seen, but the potential may hide one further in. The layer moved by up to 0.6 Å in that relaxation, so a point further in may lie higher.", "in_rev-vdW-DF2": {"bonded": "Al to 4 Al and 1 Cu; H to 1 Al (×3)", "bonded_on_the_clean_face": "Al to 4 Al and 1 Cu; H to 1 Al (×3)", "bonds_to_the_slab_Å": {"Al1–Cu(s)": [2.57], "Al1–Al(s)": [2.69, 2.74, 2.81, 2.82], "H15–Al(s)": [1.74], "H16–Al(s)": [1.78], "H17–Al(s)": [1.76]}, "own_bonds_Å": {"Al1–N6": 2.11, "C2–N6": 1.48, "N6–C7": 1.48, "N6–C11": 1.48, "Al1–H15": 1.79, "Al1–H16": 1.77, "Al1–H17": 1.79}, "bader_charge_e": -0.68, "bader_charges_e": {"Al1": 1.83, "C2": 0.28, "N6": -1.11, "C7": 0.29, "C11": 0.29}, "work_function_eV": {"the_layer_alone": 3.69, "with_it": 3.1}, "wavenumbers_cm-1": "42 57 61 121 172 176 243 259 274 294 303 324 410 418 482 534 623 708 794 979 981 1032 1077 1077 1079 1101 1156 1192 1208 1224 1228 1290 1379 1388 1390 1419 1426 1429 1431 1445 1451 1458 2920 2925 2929 3005 3010 3012 3037 3042 3046", "to_the_nearest_spectators_Å": ["H13–H(l) 2.31", "H3–H(l) 2.57"], "structure_Å": "Al1 0.00 0.00 1.13; C2 -0.57 1.66 3.50; H3 -1.62 1.60 3.15; H4 -0.08 2.47 2.95; H5 -0.55 1.86 4.58; N6 0.12 0.38 3.20; C7 -0.56 -0.72 3.93; H8 -0.55 -0.53 5.01; H9 -1.60 -0.80 3.58; H10 -0.05 -1.67 3.72; C11 1.53 0.47 3.64; H12 2.03 -0.49 3.48; H13 2.05 1.23 3.04; H14 1.58 0.74 4.71; H15 1.73 -0.47 1.17; H16 -0.30 -1.74 1.28; H17 -1.77 0.22 1.25; Cu(s) -0.02 -0.07 -1.44; Al(s) 2.29 0.13 -0.36; Al(s) 0.01 -2.39 -0.34; Al(s) 0.21 2.29 -0.26; Al(s) -2.39 -0.16 -0.35; H(l) 2.29 3.53 2.98; H(l) -2.76 3.85 3.62"}, "notes": ["Some of the clean face's values are from a cell of another width."], "run_times": ["a search for a fragment's layers with the learned potential PET-MAD (250 atoms): 6,349 s on 16 vCPUs (AMD EPYC).", "anneals by molecular dynamics, and relaxations with a learned potential, and not DFT (138 atoms): 85 s on one shared H100.", "relaxations with a learned potential, and not DFT, 2 runs (138 to 155 atoms): 2 to 3 s each on one shared H100.", "rev-vdW-DF2 relaxation of a slab in our DFT code, 10 runs (138 to 155 atoms): 132 to 1,365 s each on 16 vCPUs (AMD EPYC, Intel Xeon).", "rev-vdW-DF2 single point on a slab in our DFT code, with a search for lower electronic states, 6 runs (138 to 155 atoms): 56 to 881 s each on 16 vCPUs (AMD EPYC, Intel Xeon).", "a search for a fragment's poses with the learned potential PET-MAD (127 atoms): 2,120 s on 16 vCPUs (Intel Xeon).", "a search for a fragment's poses among spectators with the learned potential PET-MAD (155 atoms): 1,604 s on 16 vCPUs (AMD EPYC).", "r²SCAN+rVV10 single point on a slab in our DFT code, with a search for lower electronic states, 4 runs (138 to 155 atoms): 199 to 307 s each on 16 vCPUs (AMD EPYC).", "optB88-vdW single point on a slab in our DFT code, with a search for lower electronic states, 4 runs (138 to 155 atoms): 84 to 294 s each on 16 vCPUs (AMD EPYC, Intel Xeon).", "RPBE single point on a slab in our DFT code, with a search for lower electronic states, 4 runs (138 to 155 atoms): 58 to 152 s each on 16 vCPUs (AMD EPYC, Intel Xeon).", "rev-vdW-DF2 force constants of an adsorbate by finite differences in our DFT code, 3 runs (155 atoms): 721 to 2,171 s each on 16 vCPUs (AMD EPYC, Intel Xeon).", "rev-vdW-DF2 relaxation with a molecule's height held in our DFT code, with the learned potential PET-MAD choosing the steps, 2 runs (155 atoms): 337 to 586 s each on 16 vCPUs (AMD EPYC)."]}